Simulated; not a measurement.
{"formula": "Sr3Nb4O12", "space_group": "Im-3", "property": "surface energy and work function", "of": {"face": "(2 1 1)", "terminations": ["2 O (out of 3 O), with SrNb2O2 at 0.76 Å beneath it as cut", "O (out of 3 O), with O at 0.20 Å beneath it as cut"]}, "method": {"name": "r²SCAN on a slab", "program": "dft", "known_error": "In our r²SCAN tests, work functions were 0.2 eV too low on average and up to 0.7 (37 faces of 16 crystals), and five elements' mean surface energies within 21% of measurement; compounds' are untested."}, "notes": ["The surface stress is rough: in our test on one face of a metal, it went from 0.8 to 1.9 N/m with the mesh and the thickness.", "The cut shares one plane's atoms unevenly between the two sides, and a face that ends in a whole plane can have very different values.", "The cut breaks 16.6 Sr–O (2.71 to 2.94 Å) and 10.2 Nb–O (2.00 Å) bonds per nm², for the two new faces together.", "The slab's two sides differ, so its energy and stress are their means, and any pair of numbers is in the order of the terminations.", "The slab is bare and stoichiometric. A learned potential (PET-OMat) chose its cut and starting positions, from which r²SCAN relaxed it, with its middle held. A reconstruction may have been missed, and no other thickness was tried."], "caution": "Some of these results are doubtful; see the notes after them.", "structure": {"cell": {"a": 7.994}, "sites": [["Sr", "6b", 0, 0.5, 0.5], ["Nb", "8c", 0.25, 0.25, 0.25], ["O", "24g", 0, 0.2458, 0.2661]], "relaxed_in": "r²SCAN", "starting_structure": "a calculated one from the Alexandria database", "slab": {"atoms": 76, "thickness_A": 13.1, "surface_cell": {"a": 6.92, "b": 11.31, "gamma": 90.0}}}, "values": {"mean_surface_energy_J_per_m2": 1.55, "work_function_eV": [4.0, 3.02], "mean_tensile_surface_stress_averaged_over_directions_N_per_m": -0.5, "outer_atoms_move_out_from_slab_middle_A": [{"O": {"least": -0.54, "greatest": 0.38}}, {"O": 0.35}]}, "ground_state": {"method": "r²SCAN", "program": "dft", "energy_above_hull_meV_per_atom": 2, "magnetic_order": "none"}, "notes_on_the_results": {"notes": ["Relaxing moves O atoms by up to 1.6 Å, so the values are of a face that has rearranged, and may no longer end as it was cut.", "Another cut of this face gives 1.46 J/m², as the mean of its two sides."]}, "run_times": {"this_property": ["The learned potential PET-OMat, first guess at the structure, which DFT may not use (19 atoms): 11 s on 4 vCPUs (AMD EPYC).", "The learned potential PET-OMat, screening and relaxations of candidate slabs, 4 runs: from 1.9 min (at most 112 atoms, 1 face) to 3.2 min (at most 200 atoms, 2 faces) on 16 vCPUs, summing to 11 min.", "r²SCAN relaxation in a fixed cell, 3 runs (cell with vacuum): from 66 s (57 atoms, 25 k-points, 7 steps) to 4.5 min (76 atoms, 24 k-points, 9 steps) on 16 vCPUs (AMD EPYC), summing to 6.7 min.", "r²SCAN single point, 5 runs: from 2.0 min (57 atoms, 49 k-points, cell with vacuum) to 14 min (38 atoms, 64 k-points, cell with vacuum) on 4 vCPUs, summing to 28 min.", "r²SCAN single point (76 atoms, 40 k-points, cell with vacuum): 9 s on one H100 GPU.", "r²SCAN relaxation in a fixed cell, 2 runs (76 atoms, cell with vacuum): 3.9 min (18 k-points, 8 steps) and 6.5 min (24 k-points, 12 steps) on 16 vCPUs (AMD EPYC).", "r²SCAN single point, 3 runs: from 2.1 min to 3.2 min (both of those: 76 atoms, 40 k-points, cell with vacuum) on 16 vCPUs (AMD EPYC), summing to 7.7 min.", "Together these used 11 vCPU-hours and 9 s of an H100.", "These runs were for 5 cuts of its faces together."]}}